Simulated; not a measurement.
{"formula": "Zr4Ga3Al", "space_group": "Pmm2", "property": "Bader charges", "method": {"name": "r²SCAN, with Bader's analysis of the density", "program": "our DFT code", "known_error": "In our tests on over 100 crystals, our DFT code's and VASP's mean charges of an element differed by 0.01 e in the median, and by about 0.3 e at most, in perchlorates, where our DFT code's match a calculation with all the electrons."}, "notes": ["Sites are numbered by element in the order of the structure's list, and are given only where an element's atoms differ by 0.05 e or more.", "A Bader charge is not an oxidation state: in a salt it's usually smaller, and in an alloy it also counts how the atoms share the space.", "Our own script averages the atoms' charges, and gives any maximum of the density on a bond between two like atoms of a non-metal or metalloid to those atoms.", "Electrons between the atoms, as in an electride, count as an atom's unless the density has a maximum there."], "values": {"mean_charges_e": {"Zr": 1.3, "Ga": -1.58, "Al": -0.46}, "charges_of_unlike_sites_e": {"Zr1": 1.19, "Zr2": 1.36, "Zr3": 1.35, "Zr4": 1.32, "Ga1": -1.34, "Ga2": -2.06, "Ga3": -1.35}, "mean_basin_volumes_Å3": {"Zr": 16.8, "Ga": 23.1, "Al": 18.8}}, "structure": {"cell": {"a": 3.842, "b": 3.943, "c": 10.267}, "sites": [["Zr", "1a", 0, 0, 0], ["Zr", "1b", 0, 0.5, 0.4978], ["Zr", "1c", 0.5, 0, 0.7108], ["Zr", "1d", 0.5, 0.5, 0.2129], ["Ga", "1a", 0, 0, 0.2761], ["Ga", "1b", 0, 0.5, 0.7736], ["Ga", "1c", 0.5, 0, 0.4361], ["Al", "1d", 0.5, 0.5, 0.9331]], "relaxed_in": "r²SCAN", "starting_structure": "a calculated one from the Alexandria database"}, "ground_state": {"method": "r²SCAN", "program": "our DFT code", "energy_above_hull_meV_per_atom": 13, "magnetic_order": "none"}, "run_times": {"this_property": ["Our DFT code, r²SCAN single point with Bader charges (8 atoms, 616 k-points): 30 s on 4 vCPUs (AMD EPYC)."]}}